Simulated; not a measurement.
{"material": "amorphous Mg₀.₆Sr₀.₄O₁ on 4H-SiC", "family": "amorphous insulators on GaN and silicon carbide", "design": {"channel": "4H-SiC", "host": "Mg", "guest": "Sr", "share": 0.4, "nitrogen": 0}, "what": "one cell of amorphous Mg₀.₆Sr₀.₄O₁", "formula": "Mg36Sr24O60", "method": "Quenched from the melt with the learned potential PET-MAD, which also gave the vibrations, and relaxed with its cell in r²SCAN (our DFT code). The gap with vibrations is from one snapshot, so its difference from the gap at rest is noisy. A gap is at Γ. It passes over one filled level for every 20 anions, and up to as many empty ones that are spread over fewer than ten atoms. The optical permittivity is from r²SCAN in VASP.", "check_against_measurements": {"summary": "Barriers for holes were compared with 18 photoemission values from three groups, mostly of simple oxides on GaN. A change of insulator within one group's values was 0.63 eV off, against 1.03 eV for predicting no change, but among the metal oxides alone it was hardly better than predicting no change. Barriers for electrons failed the same check (1.6 eV off, no better than no change), and oxynitrides, the interface's own dipole and the other properties are unchecked.", "properties": {"barrier for holes": {"bar": "missed, with an error in a change of 0.63 eV, where 0.5 was allowed and predicting no change gives 1.03", "least_change_taken_as_resolved": "0.65 eV"}}, "failed": {"barrier for electrons": "an error in a change of 1.63 eV, against a bar of 0.50 and 1.60 for predicting no change"}}, "known_limit": "Against 12 measured cases on GaN and SiC, ten of this method's conduction edges were within about 0.8 eV, as often high as low. MgO's was about 3 eV too low, and that of an oxide of Al and Ti 1.5 eV too high. So a change in the barrier for electrons between insulators was no better than predicting none.", "caveats": ["By our own rule, a cell is partly crystallised if its cations' strongest Bragg peak is over half a perfect crystal's. Glassy ones have 0.15 to 0.4 of it, and some lie between.", "The hybrid's gaps of these glasses can miss those of real films by about 2 eV either way. Silica's is 9.9 eV against a measured 8.9 (Afanas'ev and Stesmans, 2000), and MgO's barriers on GaN are 2.3 eV for holes and 0.1 for electrons, against a measured 1.2 and 2.8 (Supardan and colleagues, 2019)."], "quench_ps": 13.8, "partly_crystallised": false, "density_g_cm3": 3.783, "optical_permittivity_zz": 3.182, "gap_ev": {"r2scan": 3.059, "hse06": 3.985, "dielectric_dependent_pbe0": 5.281, "dielectric_dependent_pbe0_with_vibrations": 4.988}, "cations": {"Mg": {"anions_around": 4.333, "median_bond_angstrom": 2.008}, "Sr": {"anions_around": 6.125, "median_bond_angstrom": 2.581}}, "largest_force_left_ev_angstrom": 0.033, "structure_from_learned_potential": {"lattice_angstrom": [[12.007, 0.0, 0.0], [0.0, 12.007, 0.0], [0.0, 0.0, 12.007]], "sites_fractional": [["O", 0.4743, 0.896, 0.8544], ["Sr", 0.1696, 0.0957, 0.1341], ["O", 0.767, 0.0684, 0.1601], ["O", 0.0263, 0.5261, 0.0512], ["Mg", 0.2562, 0.7119, 0.5946], ["O", 0.2948, 0.7493, 0.753], ["Mg", 0.0137, 0.5509, 0.2197], ["O", 0.8586, 0.5355, 0.2565], ["Mg", 0.4022, 0.8814, 0.4688], ["O", 0.7053, 0.9869, 0.417], ["O", 0.5164, 0.155, 0.4892], ["O", 0.7846, 0.3217, 0.1978], ["Mg", 0.0864, 0.9198, 0.9625], ["O", 0.5455, 0.569, 0.6144], ["Mg", 0.5435, 0.6732, 0.1562], ["O", 0.1056, 0.4744, 0.3348], ["Mg", 0.7072, 0.2141, 0.1149], ["Mg", 0.603, 0.026, 0.5328], ["Mg", 0.6427, 0.4657, 0.528], ["Mg", 0.3825, 0.087, 0.5785], ["Sr", 0.5547, 0.2605, 0.6834], ["Sr", 0.3183, 0.8403, 0.1696], ["Mg", 0.1334, 0.7574, 0.7898], ["Mg", 0.7896, 0.3501, 0.8221], ["Sr", 0.4411, 0.0248, 0.0131], ["Mg", 0.6274, 0.5828, 0.9745], ["Sr", 0.1641, 0.2465, 0.535], ["O", 0.2615, 0.6414, 0.1157], ["Mg", 0.5068, 0.6143, 0.4474], ["O", 0.1335, 0.1864, 0.952], ["O", 0.2826, 0.9941, 0.4953], ["Mg", 0.5859, 0.8148, 0.9418], ["O", 0.0033, 0.6736, 0.7366], ["O", 0.7685, 0.2512, 0.9636], ["Sr", 0.5311, 0.3424, 0.973], ["O", 0.5129, 0.8189, 0.092], ["Mg", 0.3715, 0.5266, 0.1583], ["Mg", 0.5783, 0.5095, 0.7644], ["O", 0.7738, 0.3917, 0.4479], ["O", 0.3231, 0.038, 0.727], ["Sr", 0.944, 0.1644, 0.0526], ["O", 0.3072, 0.2539, 0.3552], ["Mg", 0.4238, 0.2892, 0.4619], ["Mg", 0.8281, 0.6897, 0.1864], ["O", 0.4255, 0.9307, 0.3212], ["O", 0.0722, 0.2788, 0.1796], ["O", 0.6984, 0.6227, 0.1118], ["O", 0.492, 0.5421, 0.0538], ["O", 0.3897, 0.7236, 0.499], ["O", 0.878, 0.151, 0.4056], ["O", 0.1512, 0.057, 0.3303], ["Mg", 0.8246, 0.5448, 0.4106], ["Sr", 0.7305, 0.0771, 0.8685], ["O", 0.2031, 0.5683, 0.5456], ["Sr", 0.6019, 0.9418, 0.2359], ["O", 0.064, 0.7526, 0.9386], ["O", 0.7919, 0.8453, 0.2282], ["Sr", 0.8527, 0.0381, 0.5903], ["O", 0.256, 0.9362, 0.9938], ["Sr", 0.9334, 0.3275, 0.3203], ["Sr", 0.8381, 0.4512, 0.0491], ["Mg", 0.2995, 0.9083, 0.8315], ["Sr", 0.3043, 0.2116, 0.8176], ["O", 0.4514, 0.4084, 0.8027], ["Sr", 0.6407, 0.4644, 0.2586], ["Sr", 0.885, 0.8299, 0.833], ["Mg", 0.4023, 0.2518, 0.2101], ["O", 0.6765, 0.6106, 0.4256], ["O", 0.5595, 0.2581, 0.1677], ["O", 0.8542, 0.837, 0.6298], ["O", 0.9235, 0.4556, 0.8298], ["O", 0.7299, 0.8858, 0.9573], ["O", 0.1513, 0.2984, 0.7268], ["O", 0.0627, 0.0746, 0.5777], ["Sr", 0.2843, 0.4569, 0.6946], ["O", 0.5087, 0.1513, 0.864], ["Mg", 0.0221, 0.8543, 0.2429], ["Mg", 0.1054, 0.6742, 0.0709], ["Mg", 0.0355, 0.5726, 0.877], ["Mg", 0.5025, 0.0148, 0.7512], ["O", 0.9594, 0.9232, 0.3846], ["O", 0.6826, 0.4589, 0.895], ["O", 0.1929, 0.5295, 0.8628], ["Mg", 0.8319, 0.0079, 0.3096], ["Mg", 0.1952, 0.3463, 0.2665], ["O", 0.8805, 0.2405, 0.7195], ["Mg", 0.8328, 0.9309, 0.0824], ["O", 0.9893, 0.3931, 0.5647], ["Mg", 0.3178, 0.0668, 0.3379], ["O", 0.1399, 0.821, 0.5628], ["O", 0.4574, 0.6044, 0.2813], ["O", 0.9925, 0.7074, 0.1845], ["Mg", 0.0071, 0.3606, 0.7257], ["Sr", 0.4974, 0.7559, 0.6863], ["O", 0.5373, 0.3951, 0.4267], ["Mg", 0.0197, 0.0725, 0.4158], ["O", 0.6579, 0.0722, 0.6812], ["O", 0.5738, 0.6695, 0.8529], ["Sr", 0.6735, 0.2234, 0.3687], ["O", 0.3601, 0.1004, 0.1758], ["Sr", 0.1598, 0.381, 0.008], ["Sr", 0.789, 0.7962, 0.4386], ["Sr", 0.0446, 0.1174, 0.7863], ["Mg", 0.9939, 0.7563, 0.5895], ["Sr", 0.3518, 0.6334, 0.9231], ["Sr", 0.8396, 0.5793, 0.6828], ["O", 0.3549, 0.256, 0.6085], ["Mg", 0.8396, 0.3264, 0.5822], ["O", 0.9224, 0.013, 0.9044], ["Mg", 0.0592, 0.5212, 0.494], ["Mg", 0.1819, 0.9666, 0.6352], ["O", 0.1279, 0.9228, 0.7906], ["O", 0.0033, 0.9588, 0.1119], ["O", 0.3119, 0.3777, 0.1518], ["Sr", 0.2515, 0.6376, 0.3532], ["O", 0.9296, 0.6306, 0.4992], ["O", 0.4876, 0.9391, 0.5971], ["O", 0.1732, 0.8092, 0.2989], ["O", 0.7106, 0.4023, 0.6718], ["Mg", 0.1548, 0.9094, 0.42]]}, "structure_after_r2scan": {"lattice_angstrom": [[11.768, 0.108, 0.341], [0.108, 12.253, 0.098], [0.341, 0.098, 11.998]], "sites_fractional": [["O", 0.474, 0.878, 0.8458], ["Sr", 0.1832, 0.0984, 0.1274], ["O", 0.7657, 0.0802, 0.1714], ["O", 0.0225, 0.5292, 0.0515], ["Mg", 0.2537, 0.7074, 0.596], ["O", 0.2897, 0.7569, 0.7477], ["Mg", 0.0098, 0.5539, 0.2242], ["O", 0.8497, 0.5408, 0.2687], ["Mg", 0.4098, 0.8717, 0.4646], ["O", 0.7169, 0.9859, 0.4099], ["O", 0.5227, 0.1532, 0.4777], ["O", 0.8043, 0.3175, 0.1921], ["Mg", 0.0807, 0.9252, 0.9656], ["O", 0.5173, 0.5564, 0.6555], ["Mg", 0.5436, 0.6692, 0.1448], ["O", 0.1056, 0.4771, 0.3331], ["Mg", 0.7066, 0.223, 0.1167], ["Mg", 0.6082, 0.0218, 0.5244], ["Mg", 0.623, 0.4694, 0.545], ["Mg", 0.3837, 0.0835, 0.57], ["Sr", 0.5538, 0.2401, 0.6805], ["Sr", 0.3138, 0.837, 0.1702], ["Mg", 0.1206, 0.7785, 0.7791], ["Mg", 0.7851, 0.3532, 0.8275], ["Sr", 0.4536, 0.0125, 0.0066], ["Mg", 0.6399, 0.599, 0.9582], ["Sr", 0.1627, 0.2509, 0.5365], ["O", 0.2531, 0.6411, 0.1182], ["Mg", 0.4935, 0.6, 0.4353], ["O", 0.1259, 0.1911, 0.9532], ["O", 0.288, 0.9858, 0.4926], ["Mg", 0.5955, 0.825, 0.9396], ["O", 0.988, 0.6843, 0.7506], ["O", 0.761, 0.2589, 0.9653], ["Sr", 0.5175, 0.3554, 0.9916], ["O", 0.5101, 0.8115, 0.0863], ["Mg", 0.3713, 0.5313, 0.1433], ["Mg", 0.5676, 0.4663, 0.772], ["O", 0.7575, 0.3863, 0.4512], ["O", 0.3334, 0.0346, 0.7215], ["Sr", 0.9455, 0.1767, 0.0742], ["O", 0.3072, 0.2648, 0.3552], ["Mg", 0.426, 0.2921, 0.4592], ["Mg", 0.8254, 0.6911, 0.1854], ["O", 0.4317, 0.9172, 0.3125], ["O", 0.085, 0.2784, 0.186], ["O", 0.703, 0.6191, 0.1051], ["O", 0.4861, 0.566, 0.0235], ["O", 0.3901, 0.7163, 0.4946], ["O", 0.8934, 0.1477, 0.389], ["O", 0.1683, 0.0323, 0.315], ["Mg", 0.8148, 0.5424, 0.4268], ["Sr", 0.7305, 0.0955, 0.8609], ["O", 0.1949, 0.5679, 0.5511], ["Sr", 0.6106, 0.9358, 0.2166], ["O", 0.0789, 0.7606, 0.9396], ["O", 0.7962, 0.8464, 0.2236], ["Sr", 0.8613, 0.0237, 0.5726], ["O", 0.2568, 0.9423, 0.9942], ["Sr", 0.9384, 0.333, 0.3271], ["Sr", 0.8353, 0.4558, 0.0479], ["Mg", 0.2986, 0.911, 0.8288], ["Sr", 0.3043, 0.205, 0.8146], ["O", 0.444, 0.3673, 0.8129], ["Sr", 0.6444, 0.4562, 0.2741], ["Sr", 0.8558, 0.8325, 0.834], ["Mg", 0.4077, 0.2541, 0.2147], ["O", 0.6639, 0.6111, 0.4526], ["O", 0.5675, 0.2847, 0.1865], ["O", 0.844, 0.8335, 0.6291], ["O", 0.9192, 0.4603, 0.8298], ["O", 0.6985, 0.9348, 0.9817], ["O", 0.1484, 0.3012, 0.7275], ["O", 0.0674, 0.0766, 0.5702], ["Sr", 0.2978, 0.4545, 0.6911], ["O", 0.5145, 0.13, 0.8561], ["Mg", 0.0255, 0.8499, 0.2471], ["Mg", 0.0985, 0.6737, 0.0689], ["Mg", 0.0372, 0.5744, 0.869], ["Mg", 0.5085, 1.0, 0.7435], ["O", 0.966, 0.9218, 0.3919], ["O", 0.6732, 0.4629, 0.8932], ["O", 0.1977, 0.5275, 0.8593], ["Mg", 0.8473, 0.0005, 0.2991], ["Mg", 0.2021, 0.3537, 0.2621], ["O", 0.8744, 0.2464, 0.726], ["Mg", 0.8365, 0.9532, 0.0736], ["O", 0.9851, 0.3836, 0.5559], ["Mg", 0.3308, 0.0497, 0.3301], ["O", 0.1323, 0.8196, 0.578], ["O", 0.4591, 0.5941, 0.268], ["O", 0.9909, 0.7079, 0.1897], ["Mg", 0.0016, 0.3646, 0.7211], ["Sr", 0.5055, 0.7488, 0.6832], ["O", 0.5051, 0.4292, 0.4464], ["Mg", 0.0361, 0.0716, 0.4029], ["O", 0.6643, 0.0653, 0.6686], ["O", 0.6784, 0.7117, 0.8479], ["Sr", 0.6955, 0.1989, 0.357], ["O", 0.3814, 0.1059, 0.1723], ["Sr", 0.1611, 0.3826, 0.0023], ["Sr", 0.7851, 0.7939, 0.4397], ["Sr", 0.0361, 0.1231, 0.7921], ["Mg", 0.985, 0.7465, 0.5945], ["Sr", 0.3261, 0.6561, 0.9209], ["Sr", 0.808, 0.5955, 0.7137], ["O", 0.3557, 0.2477, 0.6052], ["Mg", 0.8294, 0.3287, 0.587], ["O", 0.9185, 0.0057, 0.9216], ["Mg", 0.0538, 0.518, 0.4979], ["Mg", 0.1828, 0.9682, 0.6335], ["O", 0.1274, 0.9378, 0.7922], ["O", 0.002, 0.9689, 0.1279], ["O", 0.3256, 0.3791, 0.1371], ["Sr", 0.2503, 0.628, 0.3528], ["O", 0.9205, 0.6236, 0.5117], ["O", 0.4985, 0.9254, 0.5865], ["O", 0.1713, 0.7947, 0.3097], ["O", 0.6964, 0.3954, 0.6778], ["Mg", 0.1536, 0.8982, 0.4253]]}, "run_times": ["r²SCAN and HSE06 on the channel's crystal in our DFT code (8 atoms): 8 s on 16 vCPUs (Intel Xeon).", "melt, quench and vibrations of the glass with PET-MAD, 6 runs (120 atoms): 2,006 to 2,578 s each on 4 vCPUs (AMD EPYC).", "r²SCAN relaxation of the glass in our DFT code, 6 runs (120 atoms): 99 to 518 s each on 16 vCPUs (AMD EPYC, Intel Xeon).", "levels of the glass in our DFT code, once with HSE06 and twice with dielectric-dependent PBE0, 6 runs (120 atoms): 334 to 900 s each on 16 vCPUs (AMD EPYC, Intel Xeon).", "melt and quench of the insulator on the channel with PET-MAD, 10 runs (290 atoms): 905 to 1,876 s each on 16 vCPUs (AMD EPYC, Intel Xeon).", "r²SCAN relaxation of the stack in our DFT code, 10 runs (386 atoms): 209 to 1,220 s each on 16 vCPUs (AMD EPYC, Intel Xeon)."]}